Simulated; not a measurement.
{"formula": "Rb3Sn2(SO4)2Cl3", "space_group": "C2/m", "property": "lattice thermal conductivity", "of": {"temperature_K": 600}, "method": {"name": "the phonons' Boltzmann equation by relaxation times, with three-phonon and isotope scattering, and wave-like tunnelling between branches, on forces from r²SCAN", "program": "The DFT code and phono3py 4.13, with our own scripts for the force constants", "known_error": "In our tests near 300 K, some in PBEsol, crystals that were too anharmonic for this method or had imaginary modes came out at 0.3 to 4 times the measured value."}, "notes": ["The crystal is taken as perfectly ordered, and any mixing of its elements on one kind of site, as in a solid solution, would usually lower the conductivity, and greatly if their masses differ widely.", "An element's sites are numbered in the order in which the structure lists them.", "Wavevectors q are in the reciprocal axes of the conventional cell.", "The values leave out spin–orbit coupling.", "The remaining notes are on the crystal's structure and ground state.", "The gap in r²SCAN is typically 20 to 30% too narrow, by our tests."], "caution": "Some of these results are doubtful; see the notes after them.", "structure": {"cell": {"a": 21.33, "b": 5.209, "c": 6.977, "beta": 95.84}, "sites": [["Rb", "2a", 0, 0, 0], ["Rb", "4i", 0.2043, 0, 0.2385], ["Sn", "4i", 0.4149, 0, 0.41], ["S", "4i", 0.1734, 0, 0.7362], ["Cl", "2c", 0, 0, 0.5], ["Cl", "4i", 0.4099, 0, 0.7692], ["O", "4i", 0.1239, 0, 0.8659], ["O", "4i", 0.2368, 0, 0.8364], ["O", "8j", 0.1668, 0.2315, 0.6049]], "relaxed_in": "r²SCAN", "starting_structure": "a calculated one from the Open Quantum Materials Database"}, "values": {"conductivity_W_per_m_K": null}, "ground_state": {"method": "r²SCAN", "program": "dft", "energy_above_hull_meV_per_atom": 42, "magnetic_order": "none"}, "notes_on_the_results": {"notes": ["The conductivity isn't settled, since the fitted force constants give imaginary phonons, among them one of 19i cm⁻¹ at q = (1/2, 1/2, 0) (in the Brillouin zone of C2/m), with 66% of its kinetic energy on Cl (65% on Cl1) and 19% on Sn, so the crystal may be unstable at 0 K in this method, though the error from the fit or the k-points can be as large in a soft mode.", "With the imaginary modes simply left out, phono3py gives 0.44 W/(m K) at 600 K, as a mean over directions, with principal values from 0.34 to 0.57. That is by relaxation times and tunnelling, and without four-phonon scattering. It may be far off, and counts as no value. In our test in DFT, five real crystals with modes of up to 110i cm⁻¹ came out at 0.3 to 1.9 times their measured conductivities.", "A separate calculation of its harmonic spectrum, by frozen waves, found no imaginary mode at its own wavevectors."]}, "run_times": {"this_property": ["Drawing of randomly displaced supercells: 2 s on 4 vCPUs (AMD EPYC).", "r²SCAN single point, 54 runs: from 7 s (72 atoms, 4 k-points) to 50 s (90 atoms, 6 k-points) on 16 vCPUs, summing to 17 min.", "r²SCAN single point, 28 runs: from 26 s (54 atoms, 2 k-points) to 48 s (72 atoms, 2 k-points) on 4 vCPUs (Intel Xeon), summing to 17 min.", "r²SCAN DFPT permittivity and Born charges with their ground state (18 atoms, 30 k-points, further k-points of its own for the field's response): 34 s on 16 vCPUs (Intel Xeon).", "phono3py, harmonic phonons, after a fit of force constants to given forces (18 atoms, 378 q-points): 78 s on 16 vCPUs (AMD EPYC).", "phono3py, phonon Boltzmann transport by relaxation times with three-phonon scattering, after a fit of force constants to given forces (18 atoms, 378 q-points): 2.8 min on 16 vCPUs (AMD EPYC).", "Together these used 6.9 vCPU-hours."]}}